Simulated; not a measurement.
{"formula": "Mn5GaSe8", "space_group": "F-43m", "property": "surface energy and work function", "of": {"face": "(1 1 1)", "terminations": ["half a plane of Se, with Se at 0.11 Å and 3 Mn at 1.52 Å beneath it as cut", "half a plane of Se, with Ga at 0.82 Å beneath it as cut"]}, "method": {"name": "r²SCAN on a slab", "program": "dft", "known_error": "In our r²SCAN tests on four faces of Fe and Ni, work functions were 0.25 to 1.0 eV too low, and Fe's mean surface energy matched measurement; other magnets' are untested."}, "notes": ["The slab was started in the crystal's magnetic order, and no other was tried at the face.", "The surface stress is rough: in our test on one face of a metal, it went from 0.8 to 1.9 N/m with the mesh and the thickness.", "The moments are sizes, for each element's outermost atoms, however deep those lie. Each is within a sphere whose radius is about 0.4 of its atom's shortest bond, so a change in that bond at the face changes the value by that alone.", "The cut leaves half of one plane on each side, and a face that ends in a whole plane can have very different values.", "The cut breaks 11.0 Mn–Se (2.48 to 2.64 Å) and 3.0 Ga–Se (2.46 Å) bonds per nm², for the two new faces together.", "The slab's two sides differ, so its energy and stress are their means, and any pair of numbers is in the order of the terminations.", "The slab is bare and stoichiometric. A learned potential (PET-OMat) chose its cut and starting positions, from which r²SCAN relaxed it, with its middle held. A reconstruction may have been missed, and no other thickness was tried.", "The remaining notes are on the crystal's structure and ground state.", "Without a U, r²SCAN can turn an insulating sulfide or selenide with moments into a metal, as r²SCAN did GaV₄S₈ in our tests, though most such metals had no gap in HSE06 either.", "r²SCAN can give a metal moments that are too large, or that the real one lacks, and can choose the wrong order.", "r²SCAN's large moments on Mn made several metals' volumes over 5% too large in our tests."], "caution": "Some of these results are doubtful; see the notes after them.", "values": {"mean_surface_energy_J_per_m2": 0.54, "work_function_eV": [5.42, 5.3], "mean_tensile_surface_stress_averaged_over_directions_N_per_m": 0.6, "outer_atoms_move_out_from_slab_middle_A": [{"Se": {"least": -0.05, "greatest": 0.13}}, {"Se": {"least": -0.14, "greatest": 0.31}}], "moment_within_spheres_of_topmost_atoms_μB": [{"Mn": {"least": 3.88, "greatest": 4.33}}, {"Mn": {"least": 3.93, "greatest": 4.23}}], "their_moment_within_spheres_in_the_crystal_μB": [{"Mn": 4.02}, {"Mn": 4.02}]}, "structure": {"cell": {"a": 10.745}, "sites": [["Mn", "4a", 0, 0, 0], ["Mn", "16e", 0.6279, 0.6279, 0.6279], ["Ga", "4c", 0.25, 0.25, 0.25], ["Se", "16e", 0.3824, 0.3824, 0.3824], ["Se", "16e", 0.8667, 0.8667, 0.8667]], "relaxed_in": "r²SCAN", "starting_structure": "a calculated one from the Alexandria database", "slab": {"atoms": 56, "thickness_A": 12.4, "surface_cell": {"a": 7.6, "b": 13.16, "gamma": 90.0}}}, "ground_state": {"method": "r²SCAN", "program": "dft", "energy_above_hull_meV_per_atom": 32, "magnetic_order": "ferrimagnetic"}, "notes_on_the_results": {"notes": ["Relaxing forms new Se–Se bonds of 2.35 Å.", "It moves Se atoms by up to 2.2 Å, so the values are of a face that has rearranged, and may no longer end as it was cut.", "Another cut of this face gives 0.68 J/m², as the mean of its two sides.", "The remaining notes are on the crystal's structure and ground state.", "The Mn ions lie on a symmetry axis and, by a rough count from the net moment, may have their d level partly filled, and no run started from a Jahn–Teller distortion that alternates from ion to ion. So r²SCAN could have missed a gap that needs such a distortion, or an order of the orbitals or charges."]}, "run_times": {"this_property": ["The learned potential PET-OMat, first guess at the structure, which DFT may not use (14 atoms): 11 s on 4 vCPUs (AMD EPYC).", "The learned potential PET-OMat, screening and relaxations of candidate slabs, 3 runs (at most 96 atoms): from 98 s (1 face) to 5.7 min (7 faces) on 16 vCPUs, summing to 9.8 min.", "r²SCAN relaxation in a fixed cell, 6 runs (spin-polarised, cell with vacuum): from 70 s (28 atoms, 25 k-points, 7 steps) to 20 min (56 atoms, 15 k-points, 20 steps) on 16 vCPUs, summing to 41 min.", "r²SCAN single point, 11 runs (spin-polarised): from 43 s (28 atoms, 64 k-points, cell with vacuum) to 8.5 min (56 atoms, 40 k-points, cell with vacuum) on 16 vCPUs (AMD EPYC), summing to 40 min.", "Together these used 24 vCPU-hours.", "These runs were for 6 cuts of its faces together."]}}